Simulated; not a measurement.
{"material": "amorphous SiO₂/largely crystalline HfO₂ with an oxide layer of 50% Cs and 50% Gd", "family": "dipole layers between amorphous silica and largely crystalline hafnia", "design": {"dopant": "Gd", "codopant": "Cs", "share": 50}, "added_cations_1e14_per_cm2": {"Cs": 3.63, "Gd": 3.63}, "method": "Learned potentials made this structure. NEP89 quenched the two films, and PET-MAD relaxed them, and then, with every mass set to 25 u, melted the middle of the stack at 5000 K, held it at 3200 K for 4.5 ps, cooled it to 1400 K in 9 ps and then to 100 K, and relaxed it. r²SCAN in VASP at 420 eV (PAW, Γ point, dipole correction) then relaxed it for up to 12 steps, towards 0.12 eV/Å. Atoms tagged 0 stayed where the potentials put them, and those tagged 2 moved as one body. A threshold shift is the vacuum step of a blank, which is the same stack with a layer of HfO₂, less this stack's. The learned potential is poor for open 4f shells, so it melted Y in place of Gd, and only the DFT relaxation tells the two apart. There Gd is trivalent, with its 4f electrons held in the core, so their levels are left out of the gap. Our DFT code has no PAW file of Eu, Gd or Yb with 4f in the core, so VASP calculated these cells. The undoped ones are our DFT code's.", "check_against_measurements": "This method missed its check: for six elements, differences between mean shifts were 0.32 V off, where 0.25 was allowed and predicting no change gives 0.44. That supports a large change's direction, and not its size. The other quantities are unchecked. No measured shift was compared for Cs. Measured with Gd alone, in other stacks: about −0.35 V from a cap of unknown dose, though +0.11 V without the gate's silicon overlayer (Caraveo-Frescas et al., Applied Physics Letters, 2012).", "limits": "There is no silicon channel, gate metal or fixed charge, and the layer was put at the interface by hand. The potentials have no explicit long-range electrostatics. PET-MAD's energies favour large dipoles more than r²SCAN's do, so it probably exaggerates differences between layers. The slab's free faces can set its gap. The melt's height is fixed by an assumed volume for each oxide, which the added thickness mostly repeats.", "note": "This is one small glass. Its step scatters from glass to glass by 0.6 to 1.2 V, depending on the layer, so only the mean of many is a prediction. A state's shares are of its weight inside VASP's PAW spheres, and another division would give other shares.", "zero_of_the_shifts": "The blank only adds HfO₂ to HfO₂, which should shift nothing, yet its vacuum step lies 0.26 ± 0.05 V from that of the stack with no layer, for an unknown cause. So the zero of these shifts is unsure by about that much, and those from the blank were mostly more negative than the measured ones.", "threshold_shift_of_all_cells_V": {"mean": -1.103, "standard_error": 0.09, "cells": 126, "mean_from_the_stack_with_no_layer": -0.842}, "r2SCAN": {"vacuum_step_hafnia_less_silica_eV": -1.794, "slab_gap_eV": 3.503, "highest_filled_state_shares": {"Si": 0.0, "O": 0.87, "Hf": 0.05, "Cs": 0.06, "Gd": 0.02}, "lowest_empty_state_shares": {"Si": 0.0, "O": 0.14, "Hf": 0.86, "Cs": 0.0, "Gd": 0.0}, "threshold_shift_V": -0.298, "largest_force_left_eV_per_angstrom": 0.189, "dopants": {"Cs": {"effective_coordination_number": 4.79, "oxygen_bond_angstrom": 3.069, "share_of_its_oxygens_on_Si": 0.59, "share_of_its_oxygens_on_Hf": 0.47}, "Gd": {"effective_coordination_number": 5.15, "oxygen_bond_angstrom": 2.286, "share_of_its_oxygens_on_Si": 0.41, "share_of_its_oxygens_on_Hf": 0.59}}, "Si_O_Si_bridges": 45, "oxygens_on_one_Si": 7, "O_O_bonds": 0}, "structure_from_the_learned_potentials": {"cell_angstrom": [10.5, 10.5, 30.0], "elements": "Si O Si Si Si O O O O Si O O Si O O O O O Si O O Si O O Si Si O Si O Si O O O O Si O O Si O Si O O O Si Si O Si Si Si O Si O O O Si O O O O O O O O Si O O O O O Si O O O Hf Hf Hf Hf Hf Hf O Hf O Hf O O O O O Hf Hf O O O O Hf O O O Hf O O O O O Hf O O O O Hf Hf Hf Hf O O O O O O O O Hf O Hf O O O Hf O O O O Hf O O O O Hf O Hf O O Hf O Cs Gd Gd O Cs Gd O O O Gd O Cs O Cs O O", "tags": "1111011000111011111000110010011000100100011110010011110001100100001101111212212111112121222112222111121212112122121122111121122111221122222212221111111111111111", "positions_angstrom": [[9.902, 8.197, 11.767], [7.628, 0.312, 11.922], [7.219, 9.205, 11.761], [2.341, 7.363, 9.552], [8.864, 7.868, 6.398], [9.698, 2.169, 11.855], [1.54, 6.146, 10.32], [5.533, 2.681, 6.736], [7.373, 4.471, 6.096], [2.384, 2.802, 8.951], [6.414, 3.819, 16.235], [9.281, 4.121, 10.274], [4.303, 5.78, 12.612], [10.433, 10.126, 8.626], [4.7, 9.979, 10.518], [8.597, 1.31, 9.735], [9.628, 7.756, 10.215], [3.042, 1.495, 9.661], [8.182, 7.573, 9.475], [9.747, 3.645, 5.447], [7.304, 3.575, 8.54], [9.928, 2.061, 5.827], [4.747, 6.249, 14.066], [0.147, 9.551, 12.067], [4.35, 5.27, 8.856], [6.373, 3.944, 7.246], [2.774, 8.482, 10.597], [0.784, 9.171, 7.614], [3.167, 4.187, 8.736], [1.289, 5.825, 11.887], [0.544, 4.391, 12.126], [6.188, 0.344, 5.717], [8.029, 0.079, 7.562], [1.421, 7.861, 8.3], [10.469, 3.36, 11.022], [2.064, 2.247, 7.488], [4.922, 0.519, 8.07], [5.693, 3.478, 11.058], [10.311, 8.581, 6.477], [8.949, 4.845, 6.228], [3.718, 6.763, 8.935], [0.299, 6.992, 12.501], [8.402, 8.288, 12.465], [8.442, 4.647, 9.047], [4.51, 0.811, 9.646], [1.906, 10.106, 6.931], [2.13, 1.106, 6.355], [8.233, 1.677, 11.265], [5.07, 1.144, 6.569], [5.334, 5.141, 7.587], [4.236, 8.676, 11.522], [4.587, 6.976, 11.53], [5.295, 2.047, 10.396], [7.748, 6.011, 9.592], [7.746, 10.481, 5.956], [3.649, 1.097, 5.771], [9.071, 6.394, 5.723], [5.326, 4.684, 10.032], [5.002, 4.233, 12.375], [9.815, 1.931, 7.456], [0.899, 1.515, 5.356], [5.813, 8.926, 12.461], [9.45, 4.824, 7.785], [9.256, 0.728, 8.395], [8.181, 7.773, 7.883], [7.981, 8.925, 5.517], [2.67, 5.598, 12.667], [7.208, 2.969, 11.555], [8.751, 1.072, 5.239], [2.107, 0.089, 16.402], [7.217, 8.66, 10.203], [1.083, 3.005, 9.919], [7.476, 10.093, 19.788], [7.097, 9.151, 24.331], [7.7, 3.708, 17.566], [8.847, 6.567, 23.232], [5.344, 1.316, 23.23], [0.183, 3.092, 20.697], [5.345, 6.565, 23.234], [0.722, 10.247, 15.59], [6.926, 3.252, 20.824], [6.199, 0.0, 17.456], [5.642, 0.598, 19.284], [0.119, 7.433, 19.115], [1.844, 10.446, 24.701], [10.41, 10.101, 19.621], [0.1, 5.159, 22.753], [2.041, 7.839, 15.15], [0.096, 9.154, 24.332], [1.845, 6.566, 23.237], [0.092, 10.408, 22.748], [2.165, 9.434, 20.493], [1.785, 1.709, 21.137], [3.594, 10.403, 22.746], [0.096, 3.902, 24.334], [7.097, 2.429, 22.942], [1.843, 2.752, 24.758], [5.132, 4.093, 20.571], [7.052, 8.709, 17.394], [3.734, 1.447, 19.3], [5.403, 7.105, 21.223], [8.847, 8.003, 24.759], [8.94, 9.102, 17.14], [5.345, 10.444, 24.703], [3.625, 7.98, 20.625], [0.097, 7.684, 22.942], [8.72, 5.524, 17.335], [7.638, 4.65, 19.594], [8.844, 10.445, 24.707], [1.736, 0.609, 19.18], [8.847, 1.316, 23.232], [3.596, 9.152, 24.33], [6.927, 8.421, 20.785], [1.845, 8.006, 24.761], [6.966, 2.224, 19.024], [0.194, 2.036, 19.076], [7.098, 10.402, 22.746], [3.595, 7.678, 22.945], [1.748, 6.97, 21.155], [3.346, 6.856, 19.097], [8.837, 2.289, 16.927], [8.836, 6.189, 19.172], [0.095, 2.436, 22.939], [3.652, 2.87, 20.751], [7.148, 7.459, 19.009], [7.096, 7.678, 22.943], [8.842, 5.194, 24.704], [1.601, 5.836, 19.259], [8.823, 7.503, 21.079], [2.056, 9.532, 17.714], [5.346, 2.752, 24.756], [3.592, 5.151, 22.75], [0.306, 8.57, 20.785], [2.192, 4.025, 20.018], [7.093, 5.152, 22.748], [3.595, 2.429, 22.943], [5.344, 5.193, 24.706], [3.594, 3.9, 24.334], [8.847, 2.753, 24.76], [1.843, 1.318, 23.228], [2.014, 1.453, 17.25], [5.346, 8.003, 24.757], [7.096, 3.9, 24.332], [1.845, 5.195, 24.713], [7.628, 5.803, 14.227], [8.924, 0.695, 18.381], [4.254, 8.262, 14.815], [10.268, 4.916, 19.927], [0.606, 3.502, 15.588], [0.651, 8.011, 16.852], [6.092, 7.929, 15.948], [5.504, 1.613, 21.168], [1.287, 5.913, 17.359], [1.508, 9.405, 13.724], [5.062, 9.323, 20.049], [4.122, 5.141, 16.802], [3.319, 10.359, 15.356], [5.888, 1.496, 14.639], [8.843, 2.359, 21.162], [3.459, 9.088, 12.907]]}, "structure_after_r2SCAN": {"cell_angstrom": [10.5, 10.5, 30.0], "elements": "Si O Si Si Si O O O O Si O O Si O O O O O Si O O Si O O Si Si O Si O Si O O O O Si O O Si O Si O O O Si Si O Si Si Si O Si O O O Si O O O O O O O O Si O O O O O Si O O O Hf Hf Hf Hf Hf Hf O Hf O Hf O O O O O Hf Hf O O O O Hf O O O Hf O O O O O Hf O O O O Hf Hf Hf Hf O O O O O O O O Hf O Hf O O O Hf O O O O Hf O O O O Hf O Hf O O Hf O Cs Gd Gd O Cs Gd O O O Gd O Cs O Cs O O", "tags": "1111011000111011111000110010011000100100011110010011110001100100001101111212212111112121222112222111121212112122121122111121122111221122222212221111111111111111", "positions_angstrom": [[9.954, 8.164, 11.82], [7.662, 0.325, 11.929], [7.268, 9.215, 11.792], [2.351, 7.379, 9.545], [8.864, 7.868, 6.398], [9.71, 2.168, 11.842], [1.58, 6.175, 10.357], [5.533, 2.681, 6.736], [7.373, 4.471, 6.096], [2.384, 2.802, 8.951], [6.956, 4.046, 16.344], [9.293, 4.142, 10.29], [4.344, 5.848, 12.642], [10.433, 10.126, 8.626], [4.777, 9.994, 10.479], [8.595, 1.324, 9.727], [9.654, 7.778, 10.246], [3.056, 1.505, 9.679], [8.213, 7.586, 9.485], [9.747, 3.645, 5.447], [7.304, 3.575, 8.54], [9.928, 2.061, 5.827], [4.842, 6.343, 14.07], [0.236, 9.488, 12.149], [4.35, 5.27, 8.856], [6.373, 3.944, 7.246], [2.797, 8.534, 10.546], [0.784, 9.171, 7.614], [3.167, 4.187, 8.736], [1.324, 5.805, 11.911], [0.644, 4.334, 12.11], [6.188, 0.344, 5.717], [8.029, 0.079, 7.562], [1.421, 7.861, 8.3], [10.484, 3.354, 11.009], [2.064, 2.247, 7.488], [4.922, 0.519, 8.07], [5.704, 3.509, 11.075], [10.311, 8.581, 6.477], [8.949, 4.845, 6.228], [3.718, 6.763, 8.935], [0.248, 6.883, 12.513], [8.452, 8.311, 12.502], [8.448, 4.649, 9.052], [4.535, 0.839, 9.64], [1.906, 10.106, 6.931], [2.13, 1.106, 6.355], [8.24, 1.689, 11.258], [5.07, 1.144, 6.569], [5.334, 5.141, 7.587], [4.237, 8.736, 11.458], [4.581, 7.047, 11.544], [5.305, 2.081, 10.401], [7.771, 6.022, 9.606], [7.746, 10.481, 5.956], [3.649, 1.097, 5.771], [9.071, 6.394, 5.723], [5.327, 4.701, 10.036], [5.037, 4.301, 12.385], [9.815, 1.931, 7.456], [0.899, 1.515, 5.356], [5.87, 8.943, 12.511], [9.45, 4.824, 7.785], [9.256, 0.728, 8.395], [8.181, 7.773, 7.883], [7.981, 8.925, 5.517], [2.71, 5.641, 12.714], [7.219, 2.983, 11.56], [8.751, 1.072, 5.239], [2.631, 0.386, 16.427], [7.247, 8.66, 10.237], [1.066, 2.985, 9.887], [8.067, 10.403, 19.944], [7.711, 9.458, 24.371], [8.274, 3.974, 17.646], [9.461, 6.874, 23.272], [5.959, 1.622, 23.27], [0.8, 3.331, 20.714], [5.959, 6.872, 23.274], [1.173, 10.705, 15.702], [7.542, 3.499, 20.866], [6.862, 0.206, 17.555], [6.261, 0.841, 19.367], [0.707, 7.668, 19.195], [2.458, 10.753, 24.741], [11.016, 10.329, 19.627], [0.714, 5.466, 22.793], [2.312, 8.161, 15.072], [0.71, 9.461, 24.372], [2.459, 6.872, 23.277], [0.707, 10.715, 22.788], [2.776, 9.692, 20.504], [2.4, 1.974, 21.184], [4.208, 10.71, 22.786], [0.71, 4.209, 24.374], [7.711, 2.735, 22.982], [2.458, 3.059, 24.798], [5.746, 4.326, 20.63], [7.536, 8.87, 17.344], [4.353, 1.684, 19.372], [6.01, 7.389, 21.278], [9.461, 8.31, 24.799], [9.424, 9.269, 17.091], [5.959, 10.751, 24.743], [4.236, 8.235, 20.673], [0.711, 7.991, 22.982], [9.275, 5.804, 17.406], [8.248, 4.913, 19.675], [9.458, 10.752, 24.747], [2.352, 0.865, 19.206], [9.461, 1.623, 23.272], [4.21, 9.458, 24.37], [7.536, 8.679, 20.814], [2.46, 8.312, 24.801], [7.56, 2.486, 19.069], [0.806, 2.264, 19.116], [7.712, 10.708, 22.786], [4.209, 7.985, 22.985], [2.359, 7.25, 21.209], [3.944, 7.116, 19.16], [9.421, 2.589, 16.989], [9.433, 6.44, 19.242], [0.709, 2.743, 22.979], [4.261, 3.116, 20.796], [7.768, 7.746, 19.037], [7.711, 7.985, 22.983], [9.457, 5.501, 24.744], [2.199, 6.097, 19.336], [9.421, 7.746, 21.127], [2.573, 9.804, 17.714], [5.96, 3.059, 24.796], [4.206, 5.458, 22.79], [0.927, 8.843, 20.823], [2.801, 4.289, 20.092], [7.707, 5.459, 22.788], [4.209, 2.736, 22.983], [5.958, 5.5, 24.746], [4.208, 4.207, 24.374], [9.461, 3.06, 24.8], [2.457, 1.624, 23.268], [2.695, 1.729, 17.316], [5.96, 8.31, 24.797], [7.71, 4.207, 24.372], [2.46, 5.502, 24.753], [7.824, 5.841, 14.153], [9.48, 0.89, 18.359], [4.616, 8.52, 14.641], [10.873, 5.152, 19.956], [1.183, 3.804, 15.705], [1.125, 8.249, 16.91], [6.479, 8.198, 15.904], [6.112, 1.868, 21.222], [1.887, 6.168, 17.444], [1.671, 9.774, 13.749], [5.665, 9.555, 20.053], [4.661, 5.402, 16.848], [3.788, 10.598, 15.338], [6.435, 1.659, 14.832], [9.461, 2.631, 21.216], [3.523, 9.293, 12.811]]}, "run_times": ["melt and quench of 2 cells with the learned potential PET-MAD, 64 runs (160 atoms): 2,176 to 5,678 s each on 4 vCPUs (AMD EPYC, Intel Xeon).", "r²SCAN relaxation in VASP, 126 runs (160 atoms): 1,190 to 7,216 s each on 16 vCPUs (AMD EPYC, Intel Xeon).", "HSE06 single point in VASP, 4 runs (160 atoms): 1,273 to 1,780 s each on 16 vCPUs (AMD EPYC, Intel Xeon)."]}